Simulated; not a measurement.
{"title": "On Rh(111) with an adatom, one Rh atom takes 2 acac", "sort": "ligands on a metal's adatom", "process": "A model of a step in thermal atomic layer etching. Materials and reagents are varied systematically, so this pair needn't be a known or workable etch.", "surface": "Rh(111) with an adatom. The reacting atom is the added Rh. It starts with 3 Rh as neighbours.", "notation": "Each energy is that of its equation's right side less the left, so it's negative where energy is released. What isn't in square brackets is a gas. acac is acetylacetonate.", "series": [{"series": "On metals with an adatom, a metal atom takes 2 acac", "what_changes": "the surface", "here": "Rh(111) with an adatom"}, {"series": "On a face-centred cubic metal's (111) face with an adatom, a metal atom takes 2 acac", "what_changes": "the metal", "here": "Rh"}, {"series": "On Rh(111) with an adatom, one Rh atom takes 2 of an anionic ligand", "what_changes": "the ligand", "here": "acac"}, {"series": "On Rh(111) with an adatom, one Rh atom takes one acac after another", "what_changes": "their number", "here": 2}], "method": {"slab": "The slab was cut from the crystal at r²SCAN+rVV10's lattice, with 3 atomic layers, of which the lowest is held at the bulk's places. One further atom sits where the crystal would go on. For this record DFT relaxed all but the 25 held atoms of the slab's 76 (Rh₇₆), in a periodic cell of 13.39 by 13.39 Å at 60° (1.55 nm²) that is 25 Å high.", "dft": "Plane-wave PAW DFT in our DFT code, with a cutoff of 570 eV (around which the plane waves fade out), a 3×3 mesh of k-points centred on Γ, Gaussian smearing of 0.1 eV and a dipole correction. Each gas is one molecule in a box, at the same cutoff. Structures were converged on r²SCAN+rVV10's own forces, to 0.03 eV/Å unless a doubt says otherwise, by our optimiser, in which a learned potential only chooses the next point. Each energy is then a single point with a search for lower electronic states, magnetic ones included. The values in rev-vdW-DF2 and RPBE are such single points on r²SCAN+rVV10's structures, and not those methods' own minima or saddles. RPBE has no dispersion term, so can put a state that dispersion binds, as it does a large adsorbed molecule, far too high.", "search": "Each changed surface was searched with the potential PET-MAD-S 1.6, learned from r²SCAN without spin, with D3(BJ) added, in 144 relaxations from random starts, short hot dynamics and ligands placed anew. The lowest forms were then annealed and ranked again by a second learned potential, for further starts. Only forms in which every ligand is whole and bonded to the reacting atom, and no other metal atom has moved by over 1.6 Å, were counted. Each ligand also had to be no more than 0.3 Å further from the adatom than from the terrace. Molecules' shapes and spins were searched with the learned potential OrbMol-v2. DFT relaxed the lowest one or few of each, and its own lowest is given. A lower form may exist.", "crystal": "The bulk crystal is Rh in the space group Fm-3m, relaxed in r²SCAN+rVV10, with a 21×21×21 mesh of k-points."}, "known_errors": ["This sort of step hasn't been checked against measurements on surfaces.", "A search with twice the effort and another seed led DFT to a form of one of the changed surfaces over 0.1 eV lower in 11 of 46 repeated cases (by up to 1.33 eV). Those repeats were made without any deeper search. On halides, slabs with 1.5 to 2.1 times the atoms changed 12 cases' energies by 0.076 eV on average (2.1% of their mean size), and by at most 0.22. VASP, on the same structures and where it found the same total moments, changed 26 cases' energies by 0.035 eV on average (1.3% of their mean size), and by at most 0.18. A finer k-mesh changed 24 cases' energies by 0.007 eV on average (0.2% of their mean size), and by at most 0.08.", "Molecules and crystals passed our check of the changes between like cases, against measured or tabulated enthalpies, which include the vibrations that these energies lack. r²SCAN+rVV10's mean errors, with their shares of the enthalpies' mean size, were 0.17 eV (5%) for 19 sublimations of halides, 0.10 eV (9%) for 13 gaseous dimers and adducts, 0.31 eV (33%) for 9 gas reactions that each exchange two to four F for Cl (half of it from InF₃ alone) and 0.33 eV (35%) for 4 reactions that form gaseous acetylacetonates. In the first two groups its values mostly lie above the enthalpies. On r²SCAN+rVV10's structures the four shares were 4, 8, 50 and 52% in HSE06-D3(BJ); 11, 10, 39 and 46% in rev-vdW-DF2; 43, 42, 41 and 53% in RPBE; 4, 5, 35 and 24% in ωB97M-V.", "Energies are electronic ones, extrapolated to no smearing, with no zero-point, thermal or entropy terms and no spin–orbit coupling. They hold for this slab and coverage, and the slab's size wasn't varied for this case.", "These are differences between minima. No barrier was calculated, nor any decomposition of the ligands, and each gas is the one written molecule, though some would condense or form larger ones."], "doubts": ["Some of these results are doubtful; see the notes after them."], "values": [{"quantity": "energy to take up the last ligand from its acid", "definition": "[the surface with 1 acac on its Rh atom] + Hacac → [the surface with 2 acac on its Rh atom] + 0.5 H₂", "eV": {"r²SCAN+rVV10": -2.38, "rev-vdW-DF2": -1.85, "RPBE": 0.53}, "agreement": "The 2 methods with dispersion agree on the sign, and span 0.53 eV, or 22% of r²SCAN+rVV10's value. RPBE, without dispersion, has the opposite sign to r²SCAN+rVV10."}, {"quantity": "energy for the atom to leave with its ligands", "definition": "[the surface with 2 acac on its Rh atom] → [the surface without its Rh atom] + Rh(acac)₂", "eV": {"r²SCAN+rVV10": 4.43, "rev-vdW-DF2": 3.67, "RPBE": -0.08}, "agreement": "The 2 methods with dispersion agree on the sign, and span 0.76 eV, or 17% of r²SCAN+rVV10's value. RPBE, without dispersion, has the opposite sign to r²SCAN+rVV10."}, {"quantity": "energy of the whole removal from this site", "definition": "[the starting surface] + 2 Hacac → [the surface without its Rh atom] + Rh(acac)₂ + H₂", "eV": {"r²SCAN+rVV10": 0.33, "rev-vdW-DF2": 0.42, "RPBE": 0.57}, "agreement": "The 2 methods with dispersion agree on the sign, and span 0.09 eV, or 27% of r²SCAN+rVV10's value. RPBE, without dispersion, has the same sign as r²SCAN+rVV10."}, {"quantity": "energy of the whole removal from the bulk crystal", "definition": "[one Rh atom's share of the bulk crystal] + 2 Hacac → Rh(acac)₂ + H₂", "eV": {"r²SCAN+rVV10": 1.92, "rev-vdW-DF2": 2.04, "RPBE": 1.87}, "agreement": "The 2 methods with dispersion agree on the sign, and span 0.12 eV, or 6% of r²SCAN+rVV10's value. RPBE, without dispersion, has the same sign as r²SCAN+rVV10."}], "notes": ["In rev-vdW-DF2 the atoms' moments differ much from r²SCAN+rVV10's in the starting surface, the surface with 1 acac on its Rh atom and the surface with 2 acac on its Rh atom.", "In RPBE the atoms' moments differ much from r²SCAN+rVV10's in the starting surface, the surface with 1 acac on its Rh atom and the surface with 2 acac on its Rh atom."], "states": {"about": "All of these are r²SCAN+rVV10's, unless a key names another method. An atom's number is its place in the cell, and a bonded neighbour is any atom within about 1.3 times the sum of the covalent radii. Atoms' moments are Hirshfeld's. Where a molecule has no bound empty level, its LUMO is a state of its box. A d band's centre is taken from 10 eV below the Fermi level to 5 eV above. The dipole is the whole cell's, and is positive where its positive end is on top. Numbers differ from state to state. Positions are those of the reacting atom, its ligands and their bonded neighbours, or of the atoms around a vacancy, with the vacuum along +z.", "each": [{"state": "the starting surface", "formula": "Rh₇₆", "bonded_neighbours_Å": {"Rh76": "Rh63 2.48, Rh64 2.48, Rh68 2.48"}, "bonds_that_tie_it_to_the_surface_Å": {"Rh76": [2.48, 2.48, 2.48]}, "bader_charges_e": {"Rh76": 0.04}, "moments_muB": {"cell": 1.03, "Rh76": 1.15}, "work_function_eV": 4.85, "d_band_centres_from_the_fermi_level_eV": {"Rh76": -1.54}, "cell's_moment_by_method_muB": {"r²SCAN+rVV10": 1.0, "rev-vdW-DF2": 0.0, "RPBE": 0.5}, "dipole_e_Å": 0.24, "positions_Å": "Rh63 8.00 4.62 10.31; Rh64 10.75 4.62 10.31; Rh68 9.38 7.00 10.31; Rh76 9.37 5.41 12.22"}, {"state": "the surface with 1 acac on its Rh atom", "formula": "Rh₇₆C₅H₇O₂", "other_starts_relaxed_by_dft_lie_higher_by_eV": [0.05, 0.05], "bonded_neighbours_Å": {"Rh76": "O77 2.11, O83 2.12, Rh63 2.50, Rh64 2.52, Rh59 2.56"}, "bonds_that_tie_it_to_the_surface_Å": {"Rh76": [2.5, 2.52, 2.56]}, "ligands'_bonds_to_metal_atoms_Å": ["acac: O77–Rh76 2.11, C80–Rh68 2.26, O83–Rh76 2.12"], "rise_from_its_starting_place_Å": 0.02, "bader_charges_e": {"Rh76": 0.46, "O77": -1.15, "O83": -1.15, "sum over the ligands": -0.41}, "moments_muB": {"cell": 0.57, "Rh76": 0.85, "O77": 0.05, "O83": 0.05}, "work_function_eV": 4.47, "d_band_centres_from_the_fermi_level_eV": {"Rh76": -1.71}, "dipole_e_Å": 0.57}, {"state": "the surface with 2 acac on its Rh atom", "formula": "Rh₇₆C₁₀H₁₄O₄", "other_starts_relaxed_by_dft_lie_higher_by_eV": [0.0, 0.0], "bonded_neighbours_Å": {"Rh76": "O77 1.99, O83 2.03, O97 2.06, O91 2.06, Rh63 2.63, Rh59 2.69"}, "bonds_that_tie_it_to_the_surface_Å": {"Rh76": [2.63, 2.69]}, "ligands'_bonds_to_metal_atoms_Å": ["acac: O77–Rh76 1.99, C80–Rh62 2.21, C81–Rh62 2.25, O83–Rh58 2.23, O83–Rh76 2.03", "acac: O91–Rh59 2.14, O91–Rh76 2.06, C92–Rh55 2.15, C94–Rh60 2.19, C95–Rh60 2.28, O97–Rh64 2.21, O97–Rh76 2.06"], "rise_from_its_starting_place_Å": 0.29, "bader_charges_e": {"Rh76": 0.89, "O77": -1.13, "O83": -1.09, "O91": -1.05, "O97": -1.09, "sum over the ligands": -1.65}, "moments_muB": {"cell": -1.58, "Rh76": 0.01, "O77": 0.0, "O83": 0.0, "O91": 0.01, "O97": 0.0}, "work_function_eV": 4.04, "d_band_centres_from_the_fermi_level_eV": {"Rh76": -1.66}, "cell's_moment_by_method_muB": {"r²SCAN+rVV10": 1.6, "rev-vdW-DF2": 0.0, "RPBE": 0.0}, "dipole_e_Å": 0.94, "positions_Å": "Rh55 10.70 0.03 10.39; Rh58 6.65 2.31 10.29; Rh59 9.33 2.29 10.18; Rh60 12.07 2.33 10.44; Rh62 5.37 4.64 10.53; Rh63 8.06 4.65 10.22; Rh64 10.72 4.65 10.32; Rh76 8.61 3.45 12.50; O77 8.11 5.28 13.10; C78 6.95 5.78 13.03; C79 6.81 7.18 13.56; C80 5.75 5.06 12.66; C81 5.64 3.64 12.53; C82 4.41 2.96 13.05; O83 6.69 2.81 12.46; H84 5.93 7.68 13.15; H85 7.70 7.76 13.35; H86 6.70 7.12 14.65; H87 4.84 5.57 12.96; H88 4.19 2.03 12.50; H89 3.53 3.61 13.02; H90 4.60 2.65 14.09; O91 9.12 1.49 12.16; C92 10.34 0.85 12.34; C93 10.23 -0.28 13.33; C94 11.52 1.72 12.47; C95 11.61 3.14 12.52; C96 12.82 3.77 13.16; O97 10.59 4.02 12.44; H98 11.16 -0.86 13.36; H99 9.41 -0.95 13.06; H100 10.04 0.12 14.33; H101 12.39 1.21 12.89; H102 13.07 4.73 12.69; H103 13.69 3.11 13.12; H104 12.58 3.99 14.21"}, {"state": "Hacac", "formula": "C₅H₈O₂", "bonded_neighbours_Å": {"H1": "O8 1.03"}, "bader_charges_e": {"H1": 0.65, "O8": -1.2}}, {"state": "H₂", "formula": "H₂", "bonded_neighbours_Å": {"H1": "H2 0.74"}, "bader_charges_e": {"H1": 0.0, "H2": 0.0}}, {"state": "the surface without its Rh atom", "formula": "Rh₇₅", "work_function_eV": 5.12, "dipole_e_Å": 0.0}, {"state": "Rh(acac)₂", "formula": "RhC₁₀H₁₄O₄", "other_starts_relaxed_by_dft_lie_higher_by_eV": [0.0], "bonded_neighbours_Å": {"Rh1": "O16 1.97, O8 1.97, O22 1.97, O2 1.97"}, "bader_charges_e": {"Rh1": 1.09, "O2": -1.14, "O8": -1.14, "O16": -1.14, "O22": -1.14}, "moments_muB": {"molecule": 1.0, "Rh1": 0.82}, "homo_lumo_gap_eV": {"r²SCAN+rVV10": 1.09}, "positions_Å": "Rh1 10.48 9.46 10.48; O2 12.21 8.56 10.80; C3 12.75 7.72 10.01; C4 14.08 7.19 10.48; C5 12.22 7.28 8.79; C6 11.00 7.69 8.24; C7 10.54 7.12 6.93; O8 10.20 8.53 8.77; H9 14.76 8.02 10.66; H10 14.52 6.50 9.78; H11 13.94 6.69 11.44; H12 12.80 6.55 8.23; H13 9.61 6.57 7.09; H14 11.28 6.45 6.49; H15 10.32 7.93 6.24; O16 8.76 10.35 10.16; C17 8.22 11.20 10.95; C18 6.90 11.74 10.46; C19 8.75 11.64 12.16; C20 9.96 11.23 12.72; C21 10.42 11.78 14.04; O22 10.77 10.38 12.20; H23 6.43 12.40 11.19; H24 6.24 10.92 10.23; H25 7.06 12.30 9.54; H26 8.18 12.37 12.72; H27 10.51 10.96 14.75; H28 9.73 12.52 14.43; H29 11.41 12.22 13.92"}]}, "notes_on_the_results": {"doubts": ["r²SCAN makes this metal's bare face weakly magnetic, where RPBE doesn't, so its energies can include a change of that magnetism.", "The program warned of the electronic state or energy of the surface with 2 acac on its Rh atom (changed order, unconfirmed state)."]}, "run_times": ["r²SCAN+rVV10 relaxation in our DFT code, with the learned potential PET-MAD choosing the steps, 7 runs (76 to 104 atoms): 4,736 to 8,531 s each on 32 vCPUs (AMD EPYC, Intel Xeon).", "r²SCAN+rVV10 single point in our DFT code, with a search for lower electronic states, 7 runs (76 to 104 atoms): 1,725 to 7,808 s each on 32 vCPUs (AMD EPYC, Intel Xeon).", "rev-vdW-DF2 single point in our DFT code, with a search for lower electronic states, 3 runs (76 to 104 atoms): 220 to 928 s each on 32 vCPUs (AMD EPYC, Intel Xeon).", "RPBE single point in our DFT code, with a search for lower electronic states, 3 runs (76 to 104 atoms): 307 to 850 s each on 32 vCPUs (AMD EPYC, Intel Xeon).", "search for low forms with the learned potential PET-MAD and D3(BJ), 3 runs (75 to 104 atoms): 1,383 to 2,182 s each on 16 vCPUs (AMD EPYC, Intel Xeon).", "anneals by molecular dynamics, and relaxations with a learned potential, and not DFT, 3 runs (75 to 104 atoms): 72 to 114 s each on one shared H100.", "search for a molecule's low forms with the learned potential OrbMol-v2, 3 runs (2 to 29 atoms): 16 to 200 s each on 8 vCPUs (AMD EPYC, Intel Xeon).", "r²SCAN+rVV10 relaxation of a molecule in our DFT code, with the learned potential OrbMol-v2 choosing the steps, 4 runs (2 to 29 atoms): 10 to 1,070 s each on 16 vCPUs (AMD EPYC).", "r²SCAN+rVV10 single point of a molecule in our DFT code, with a search for lower electronic states, 2 runs (2 to 15 atoms): 37 to 48 s each on 8 vCPUs (AMD EPYC).", "rev-vdW-DF2 single point of a molecule in our DFT code, with a search for lower electronic states, 2 runs (2 to 15 atoms): 16 to 30 s each on 8 vCPUs (AMD EPYC).", "RPBE single point of a molecule in our DFT code, with a search for lower electronic states, 2 runs (2 to 15 atoms): 8 to 18 s each on 8 vCPUs (AMD EPYC).", "r²SCAN+rVV10 relaxation in our DFT code, with the learned potential PET-MAD choosing the steps (75 atoms): 273 s on 16 vCPUs (AMD EPYC).", "r²SCAN+rVV10 single point in our DFT code, with a search for lower electronic states (75 atoms): 2,600 s on 16 vCPUs (AMD EPYC).", "rev-vdW-DF2 single point in our DFT code, with a search for lower electronic states (75 atoms): 638 s on 16 vCPUs (AMD EPYC).", "RPBE single point in our DFT code, with a search for lower electronic states (75 atoms): 964 s on 16 vCPUs (Intel Xeon).", "r²SCAN+rVV10 single point of a molecule in our DFT code, with a search for lower electronic states, 2 runs (29 atoms): 250 to 307 s each on 16 vCPUs (AMD EPYC).", "rev-vdW-DF2 single point of a molecule in our DFT code, with a search for lower electronic states (29 atoms): 206 s on 16 vCPUs (AMD EPYC).", "RPBE single point of a molecule in our DFT code, with a search for lower electronic states (29 atoms): 62 s on 16 vCPUs (AMD EPYC).", "r²SCAN+rVV10 single point of the bulk crystal in our DFT code, with a search for lower electronic states (1 atoms): 11 s on 16 vCPUs (Intel Xeon).", "rev-vdW-DF2 single point of the bulk crystal in our DFT code, with a search for lower electronic states (1 atoms): 6 s on 16 vCPUs (AMD EPYC).", "RPBE single point of the bulk crystal in our DFT code, with a search for lower electronic states (1 atoms): 6 s on 16 vCPUs (AMD EPYC)."]}